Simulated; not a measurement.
{"formula": "K2CdPdF6", "space_group": "Fm-3m", "property": "magnetic ground state among collinear orders", "method": {"name": "r²SCAN", "program": "dft", "known_error": "On insulators without a U in our tests, it told rightly whether a magnet has a net moment or is an antiferromagnet in 124 of 135, missed measured ordered moments by 0.4 μB on average, and gave an order to 9 of 22 that really have none. Its competing phases and elements may have used any of our builds. Put on one zero, their energies agreed within 0.13 meV per atom in nine of ten, but about one magnetic run in fifty ended in another state."}, "notes": ["The moments are spins alone, and a site's is that within a sphere whose radius is about 0.4 of its atom's shortest bond."], "caution": "Some of these results are doubtful; see the notes after them.", "values": {"magnetic_order": "antiferromagnetic", "kind_of_order_is_decided_in_this_method": true, "net_moment_μB_per_formula_unit": 0.0, "site_moments_μB": {"Pd": [1.39, -1.39], "F": [0.06, -0.06]}, "list_of_orders": [{"order": "the ground state's order (spins opposed in 2/3 of the Pd–Pd pairs at 6.13 Å)", "energy_meV_per_magnetic_atom": -24}, {"order": "spins opposed in half of the Pd–Pd pairs at 6.13 Å", "energy_meV_per_magnetic_atom": -17.8}, {"order": "parallel spins", "energy_meV_per_magnetic_atom": 0}, {"order": "no moments", "energy_meV_per_magnetic_atom": 887}]}, "structure": {"cell": {"a": 8.674}, "sites": [["K", "8c", 0.25, 0.25, 0.25], ["Cd", "4a", 0, 0, 0], ["Pd", "4b", 0.5, 0.5, 0.5], ["F", "24e", 0.252, 0, 0]], "relaxed_in": "r²SCAN", "starting_structure": "a calculated one from the Alexandria database"}, "ground_state": {"method": "r²SCAN", "program": "dft", "energy_above_hull_meV_per_atom": 40}, "notes_on_the_results": {"notes": ["By their coarse meshes of k-points, the list's energies can be several meV off.", "Spins are opposed in 2/3 of the Pd–Pd pairs at 6.13 Å and in none at 8.67 Å. The spins form alternating (100) layers, 4.3 Å apart. With its spins parallel, the net moment is 2.00 μB per formula unit, which counts the spin outside the spheres too.", "This is the lowest state found from four collinear starts. The list's distances and energies, per Pd, are from rougher runs with fewer k-points, on the structure relaxed from parallel spins. With the full k-points, and relaxed only where that promised a gain, this state lies 24 meV per Pd below parallel spins. Relaxing this order promised next to no gain, so its structure is the one to which the parallel start relaxed. In the list, the state at +887 is a metal.", "Without a U, the gap in r²SCAN of a compound with moments on an open d shell can be several times too narrow."]}}